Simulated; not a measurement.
{"formula": "C4HN7O3", "space_group": "P2_1/c", "property": "electric field gradients and quadrupole couplings", "method": {"name": "r²SCAN+rVV10", "program": "dft", "known_error": "In our tests on 74 crystals, 83 quadrupole couplings of various elements lay typically 10% from the measured ones, and within 25% four times in five, though small ones can be far off."}, "notes": ["The gradients are for atoms at rest. Vzz is the tensor's principal value of largest size. A coupling is the size of eQVzz/h, for the isotope's tabulated quadrupole moment Q (Stone, IAEA, INDC(NDS)-0833, 2021). A site's number counts its element's sites in the structure's order.", "Our tests had no ²H, and no ¹⁴N in a molecule. Where water or a CH₃, NH₃ or NH₄ group turns, a measured coupling is an average, and can be far smaller.", "The remaining notes are on the crystal's structure and ground state.", "In a crystal of molecules, the gap in r²SCAN+rVV10 was typically 35 to 45% narrower than by G₀W₀ in our tests."], "caution": "Some of these results are doubtful; see the notes after them.", "structure": {"cell": {"a": 9.317, "b": 5.114, "c": 16.925, "beta": 117}, "sites": [["C", "4e", 0.077, 0.0808, 0.1465], ["C", "4e", 0.0806, 0.586, 0.3563], ["C", "4e", 0.2105, 0.0867, 0.9051], ["C", "4e", 0.2255, 0.1995, 0.4597], ["H", "4e", 0.2509, 0.7489, 0.5708], ["O", "4e", 0.2485, 0.5975, 0.6063], ["O", "4e", 0.2779, 0.712, 0.3321], ["O", "4e", 0.469, 0.0923, 0.9128], ["N", "4e", 0.0982, 0.8975, 0.1005], ["N", "4e", 0.1226, 0.7593, 0.314], ["N", "4e", 0.1821, 0.272, 0.1999], ["N", "4e", 0.2421, 0.0197, 0.5042], ["N", "4e", 0.3113, 0.1843, 0.6977], ["N", "4e", 0.3344, 0.0137, 0.8902], ["N", "4e", 0.4307, 0.1095, 0.7055]], "relaxed_in": "r²SCAN+rVV10", "starting_structure": "a measured one from the Crystallography Open Database"}, "values": {"sites": {"C1": {"Vzz_1e21_V_per_m2": 1.64, "asymmetry": 0.93}, "C2": {"Vzz_1e21_V_per_m2": -1.55, "asymmetry": 1.0}, "C3": {"Vzz_1e21_V_per_m2": 2.53, "asymmetry": 0.45}, "C4": {"Vzz_1e21_V_per_m2": -2.93, "asymmetry": 0.04}, "H": {"Vzz_1e21_V_per_m2": 3.09, "asymmetry": 0.18, "isotope": "2H", "quadrupole_coupling_size_MHz": 0.213, "highest_NQR_line_MHz": 0.17}, "O1": {"Vzz_1e21_V_per_m2": 19.8, "asymmetry": 0.54, "isotope": "17O", "quadrupole_coupling_size_MHz": 12.2, "highest_NQR_line_MHz": 3.5}, "O2": {"Vzz_1e21_V_per_m2": 20.4, "asymmetry": 0.79, "isotope": "17O", "quadrupole_coupling_size_MHz": 12.6, "highest_NQR_line_MHz": 3.45}, "O3": {"Vzz_1e21_V_per_m2": 19.8, "asymmetry": 0.6, "isotope": "17O", "quadrupole_coupling_size_MHz": 12.3, "highest_NQR_line_MHz": 3.47}, "N1": {"Vzz_1e21_V_per_m2": -10.0, "asymmetry": 0.7, "Vzz_axis": "at 39° to its shortest bond (to C)", "isotope": "14N", "quadrupole_coupling_size_MHz": 4.97, "highest_NQR_line_MHz": 4.59}, "N2": {"Vzz_1e21_V_per_m2": 10.7, "asymmetry": 0.73, "Vzz_axis": "towards a neighbouring O", "isotope": "14N", "quadrupole_coupling_size_MHz": 5.27, "highest_NQR_line_MHz": 4.91}, "N3": {"Vzz_1e21_V_per_m2": 10.6, "asymmetry": 0.25, "Vzz_axis": "at 14° to its shortest bond (to N)", "isotope": "14N", "quadrupole_coupling_size_MHz": 5.25, "highest_NQR_line_MHz": 4.27}, "N4": {"Vzz_1e21_V_per_m2": -7.11, "asymmetry": 0.28, "Vzz_axis": "towards a neighbouring C", "isotope": "14N", "quadrupole_coupling_size_MHz": 3.51, "highest_NQR_line_MHz": 2.88}, "N5": {"Vzz_1e21_V_per_m2": 1.57, "asymmetry": 0.55, "Vzz_axis": "at 50° to its shortest bond (to N)", "isotope": "14N", "quadrupole_coupling_size_MHz": 0.775, "highest_NQR_line_MHz": 0.687}, "N6": {"Vzz_1e21_V_per_m2": 4.92, "asymmetry": 0.67, "Vzz_axis": "at 55° to its shortest bond (to O)", "isotope": "14N", "quadrupole_coupling_size_MHz": 2.43, "highest_NQR_line_MHz": 2.23}, "N7": {"Vzz_1e21_V_per_m2": 3.94, "asymmetry": 0.37, "Vzz_axis": "at 83° to its shortest bond (to N)", "isotope": "14N", "quadrupole_coupling_size_MHz": 1.95, "highest_NQR_line_MHz": 1.64}}}, "ground_state": {"method": "r²SCAN+rVV10", "program": "dft", "energy_above_hull_meV_per_atom": 774, "magnetic_order": "none"}, "notes_on_the_results": {"notes": ["By Löwdin's projections, N1's p orbital along the axis of Vzz holds 1.52 electrons, and the two across it 1.05 each on average; N2's p orbital along the axis of Vzz holds 0.86 electrons, and the two across it 1.36 each on average; N3's p orbital along the axis of Vzz holds 0.99 electrons, and the two across it 1.45 each on average. These counts move charge from anions to cations, so they compare only between sites with like neighbours, and to about 0.03 electron. In our tests such counts followed large changes of a gradient, but not always those of about 10%.", "Where the asymmetry is near 1, Vzz's sign and axis say little.", "The remaining notes are on the crystal's structure and ground state.", "Its volume ends 7% smaller than in the measured structure from which it began. The calculation leaves out thermal and zero-point expansion."]}, "run_times": {"this_property": ["r²SCAN+rVV10 single point with electric field gradients (60 atoms, 60 k-points): 50 s on 16 vCPUs (Intel Xeon).", "r²SCAN+rVV10 single point (60 atoms, 60 k-points): 1.8 min on 16 vCPUs (Intel Xeon).", "Together these used 42 vCPU-minutes."]}}